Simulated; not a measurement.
{"formula": "Mg3Ag6Zn", "space_group": "P2_1/m", "property": "orbital make-up of the electronic states", "method": {"name": "r²SCAN, with Löwdin's projections of the states", "program": "our DFT code", "known_error": "In our tests on 61 crystals, our DFT code and VASP agreed within 0.05 eV on a centre and 1 point on a share nine times in ten, but another choice of orbitals often changes a share by 10 to 60% of itself, and typically moves a centre by 0.1 eV, or by 0.3 for an early metal's d and 0.7 for a metal's p."}, "notes": ["Our DFT code projects the states on free atoms' orbitals, made orthogonal by Löwdin's method, and our own script averages over energy, so counts and shares are approximate.", "A shell's centre is the mean energy of the middle 80% of its filled states, over all its element's atoms, and its marks are the means around their 10% and 90% points. Its count includes its share of the bonds, so a formally empty shell has one too.", "In our tests against measurement (in arXiv:1505.05245 and arXiv:2007.11150), r²SCAN put the d states of Zn and Cd 1.6 to 3.2 eV too high.", "Energies are from the Fermi level, and states are counted down to −12 eV, or −17 for Zn 3d. A shell may have gaps between its marks, so its centre is a mean and needn't be a level. Weight in a distant band can pull a mark far out, and the centre too.", "Densities of states are of both spins, and are converged to about 5%, except beside narrow peaks and in dips. Those at the Fermi level are averaged over about 0.1 eV, so beside a steep edge they take in its tail."], "caution": "Some of these results are doubtful; see the notes after them.", "values": {"filled_shells": {"Ag 4d": {"electrons_per_atom": 9.9, "centre_eV": -5.22, "lower_mark_eV": -6.2, "upper_mark_eV": -4.1}, "Zn 3d": {"electrons_per_atom": 10.0, "centre_eV": -7.68, "lower_mark_eV": -7.8, "upper_mark_eV": -6.9}}, "states_at_the_fermi_level_per_eV_per_atom": 0.27, "mean_states_per_eV_per_atom_in_ranges_from_the_fermi_level": {"−1.5 to 0 eV": 0.29, "−0.3 to 0 eV": 0.27, "0 to 0.3 eV": 0.26, "0 to 1.5 eV": 0.24}, "shares_at_the_fermi_level_percent": {"Ag 4d": 7, "the rest": 93}, "states_at_the_fermi_level_per_eV_per_atom_of_its_element": {"Ag 4d": 0.031, "Zn 3d": 0.004}}, "structure": {"cell": {"a": 7.846, "b": 4.676, "c": 9.955, "beta": 108.46}, "sites": [["Mg", "2e", 0.0473, 0.25, 0.3913], ["Mg", "2e", 0.2672, 0.25, 0.9934], ["Mg", "2e", 0.8563, 0.25, 0.7857], ["Ag", "2e", 0.165, 0.25, 0.6863], ["Ag", "2e", 0.3627, 0.25, 0.2998], ["Ag", "2e", 0.5544, 0.25, 0.8716], ["Ag", "2e", 0.6574, 0.25, 0.177], ["Ag", "2e", 0.74, 0.25, 0.4857], ["Ag", "2e", 0.9628, 0.25, 0.0859], ["Zn", "2e", 0.4545, 0.25, 0.5874]], "relaxed_in": "r²SCAN", "starting_structure": "a calculated one from the Alexandria database"}, "ground_state": {"method": "r²SCAN", "program": "our DFT code", "energy_above_hull_meV_per_atom": 15, "magnetic_order": "none"}, "notes_on_the_results": {"notes": ["Within 1.5 eV of the Fermi level the density of states, per eV and atom and averaged over about 0.1 eV, is highest (0.31) at −0.60 eV. Within 1.5 eV of the Fermi level it is lowest (0.21) at +1.25 eV.", "The rest of the states lies in shells that aren't named, such as most elements' outer s, or in no orbital, as between the atoms. At the Fermi level it is so large that the named shells are a poor description. Most metals' empty p shells aren't projected on, so their neighbours' counts and shares take in part of that weight."]}, "run_times": {"this_property": ["Our DFT code, r²SCAN single point with density of states (20 atoms, 160 k-points, 882-point k-mesh for the density of states): 2.1 min on 16 vCPUs (Intel Xeon)."]}}